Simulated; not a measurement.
{"formula": "CaAlSiN3", "space_group": "P2_1", "property": "band gap under pressure", "method": {"name": "r²SCAN, from cells of slightly less and more volume with the shape and atoms relaxed, at 0 K", "program": "dft", "known_error": "In our tests of r²SCAN on nine mostly stiff crystals without moments, the gap's dE/d ln V was on average 1.0 eV from the measured one and its dE/dP 7 meV per GPa, though a soft crystal's error per GPa can be many times that."}, "notes": ["The remaining notes are on the crystal's structure and ground state.", "The gap in r²SCAN is typically 20 to 30% too narrow, by our tests."], "caution": "Some of these results are doubtful; see the notes after them.", "structure": {"cell": {"a": 5.648, "b": 5.043, "c": 5.662, "beta": 119.6}, "sites": [["Ca", "2a", 0.1905, 0, 0.0059], ["Al", "2a", 0.1683, 0.4686, 0.6528], ["Si", "2a", 0.4833, 0.9722, 0.6499], ["N", "2a", 0.1739, 0.1059, 0.5836], ["N", "2a", 0.2604, 0.5061, 0.0166], ["N", "2a", 0.4213, 0.6305, 0.5672]], "relaxed_in": "r²SCAN", "starting_structure": "a guess, made by putting other elements into another crystal's structure, and relaxing or resizing it with learned potentials"}, "values": {"gap_slope_with_pressure_meV_per_GPa": 2.4, "gap_slope_with_log_volume_eV": -0.44, "least_direct_gap_slope_with_log_volume_eV": -0.45, "hydrostatic_bulk_modulus_GPa": 182}, "ground_state": {"method": "r²SCAN", "program": "dft", "energy_above_hull_meV_per_atom": 0, "band_gap_eV": 3.83, "magnetic_order": "none"}, "notes_on_the_results": {"notes": ["With 2% less and more volume (steps of 0.02 in ln V), and the shape and atoms relaxed, the pressure changes by +3.79 and −3.50 GPa, which is a bulk modulus of 182 GPa. Each 1% of volume changes a by 0.33%, b by 0.34% and c by 0.34%, and the angles too.", "The r²SCAN gap changes by +8 meV when squeezed and by −9 meV when stretched, so dE/d ln V is −0.44 eV and dE/dP is 2.4 meV per GPa.", "The least direct gap changes by +8 meV when squeezed and by −9 meV when stretched, so its dE/d ln V is −0.45 eV and its dE/dP is 2.4 meV per GPa.", "A slope of under 1 eV in the volume is within the method's error, so even its sign is unsure."]}, "run_times": {"this_property": ["r²SCAN relaxation in a fixed cell, 7 runs (12 atoms, 256 k-points): from 10 s (2 steps) to 20 s (4 steps) on 16 vCPUs (AMD EPYC), summing to 1.7 min.", "r²SCAN single point with band energies, 3 runs (12 atoms, 64 k-points, bands at 74 k-points): 15 to 16 s each on 4 vCPUs (AMD EPYC), summing to 46 s.", "Together these used 30 vCPU-minutes."]}}